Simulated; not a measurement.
{"formula": "ScCoAl", "space_group": "P-62m", "property": "magnetic ground state among collinear orders", "method": {"name": "r²SCAN", "program": "dft", "known_error": "On metals of V to Ni other than oxides and halides in our tests, it told rightly whether a magnet has a net moment or is an antiferromagnet in 82 of 96, made strong magnets' net moments 14% too large on average, and gave moments to 13 of 22 that have no magnetic order. Its competing phases and elements may have used any of our builds. Put on one zero, their energies agreed within 0.13 meV per atom in nine of ten, but about one magnetic run in fifty ended in another state."}, "notes": ["The moments are spins alone, and a site's is that within a sphere whose radius is about 0.4 of its atom's shortest bond.", "A label such as Co2 counts that element's sites, in the structure's order.", "r²SCAN puts the magnetic metals Cr, Fe and Co too low in energy beside many of their compounds, so one that has been made can seem unstable, most of all where that element is among its competing phases.", "Plain r²SCAN's moments in the antiferromagnetic metals that we tested were about right where the measured ones are large, but 1 to 2 μB too high where those are about 2 μB or less. Plain r²SCAN also gives moments, small or large, to many metals that have no magnetic order."], "caution": "Some of these results are doubtful; see the notes after them.", "values": {"magnetic_order": "antiferromagnetic", "kind_of_order_is_decided_in_this_method": true, "net_moment_μB_per_formula_unit": 0.0, "site_moments_μB": {"Co2": [1.01, -1.01]}, "list_of_orders": [{"order": "spins opposed in 1/3 of the Co2–Co2 pairs at 3.90 Å", "energy_meV_per_magnetic_atom": -14.6}, {"order": "the ground state's order (spins opposed in all of the Co2–Co2 pairs at 3.90 Å)", "energy_meV_per_magnetic_atom": -12.0}, {"order": "spins opposed in 2/3 of the Co2–Co2 pairs at 3.90 Å", "energy_meV_per_magnetic_atom": -8.0}, {"order": "parallel spins on Co2 with Co1 opposed", "energy_meV_per_magnetic_atom": 0}]}, "structure": {"cell": {"a": 6.806, "c": 3.504}, "sites": [["Sc", "3f", 0.409, 0, 0], ["Co", "1a", 0, 0, 0], ["Co", "2d", "1/3", "2/3", 0.5], ["Al", "3g", 0.7526, 0, 0.5]], "relaxed_in": "r²SCAN", "starting_structure": "a calculated one from the Open Quantum Materials Database"}, "ground_state": {"method": "r²SCAN", "program": "dft", "energy_above_hull_meV_per_atom": 70}, "notes_on_the_results": {"notes": ["By their coarse meshes of k-points, the list's energies can be several meV off.", "Another structure of this formula, one from the Materials Project in space group Amm2, lies 32 meV per atom below the crystal.", "Spins are parallel out to 3.50 Å, and opposed in all of the Co2–Co2 pairs at 3.93 Å and in all at 5.26 Å. The spins form alternating (100) layers, 2.0 to 3.9 Å apart.", "No state is clearly lower than this one, of those found from nine collinear starts. The list's distances and energies, per magnetic atom, are from rougher runs with fewer k-points, on the structure relaxed from parallel spins. With the two compared states relaxed and with the full k-points, this state lies 13.9 meV per magnetic atom below the state whose large Co spins are parallel. The list leaves out the state without moments, which lies at +61. The atoms that count as magnetic here are 2/3 of the Co."]}}